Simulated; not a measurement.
{"formula": "Sr2Ca(AsO4)2", "space_group": "R-3m", "property": "elastic stiffness", "method": {"name": "r²SCAN, from the stresses under strains of about 1% with the atoms relaxed, at 0 K", "program": "dft", "known_error": "In our tests of r²SCAN on semiconductors and insulators without moments, the bulk modulus was typically 6% from the measured one (167 crystals), and the shear modulus 4%, mostly too high (57)."}, "notes": ["The constants are the independent ones, in Voigt's notation, with x along a and y in the plane of a and b.", "The first three moduli are a polycrystal's, as Hill's means of Reuss's and Voigt's bounds, and they give the sound speeds and the Debye temperature. The hydrostatic bulk modulus is a single crystal's, in the limit of zero pressure. The minimum conductivity is Cahill's estimate of what vibrations alone would carry in the same solid fully disordered, at high temperature, and isn't the crystal's.", "An elastically stable crystal can still have unstable vibrations.", "The remaining notes are on the crystal's structure and ground state.", "The gap in r²SCAN is typically 20 to 30% too narrow, by our tests."], "structure": {"cell": {"a": 5.554, "c": 19.77}, "sites": [["Sr", "6c", 0, 0, 0.2015], ["Ca", "3a", 0, 0, 0], ["As", "6c", 0, 0, 0.4035], ["O", "6c", 0, 0, 0.3193], ["O", "18h", 0.1669, 0.8331, 0.0982]], "relaxed_in": "r²SCAN", "starting_structure": "a calculated one, made by putting other elements into a structure from the Materials Project or the Crystallography Open Database and relaxing it with the learned potential PET-OMat"}, "values": {"bulk_modulus_GPa": 96.5, "shear_modulus_GPa": 43.7, "young_modulus_GPa": 114, "poisson_ratio": 0.3, "elastically_stable": true, "elastic_constants_GPa": {"C11": 150, "C12": 56.0, "C13": 62.4, "C33": 223, "C44": 32.9, "C14": -0.6}, "density_g_per_cm3": 4.65, "hydrostatic_bulk_modulus_GPa": 94.7, "bulk_modulus_bounds_GPa": [94.7, 98.2], "shear_modulus_bounds_GPa": [42.0, 45.3], "universal_anisotropy_index": 0.43, "bulk_over_shear_modulus": 2.21, "young_moduli_along_x_y_z_GPa": [121, 121, 186], "linear_compressibilities_along_x_y_z_per_TPa": [4.22, 4.22, 2.12], "longitudinal_sound_speed_km_per_s": 5.77, "transverse_sound_speed_km_per_s": 3.06, "mean_sound_speed_km_per_s": 3.42, "debye_temperature_K": 428, "minimum_lattice_thermal_conductivity_W_per_m_K": 1.2}, "ground_state": {"method": "r²SCAN", "program": "dft", "energy_above_hull_meV_per_atom": 18, "magnetic_order": "none"}, "run_times": {"this_property": ["r²SCAN relaxation in a fixed cell for the elastic constants, 4 runs (13 atoms, 128 k-points): from 12 s to 16 s (both of those: 5 steps) on 16 vCPUs (AMD EPYC), summing to 57 s.", "r²SCAN relaxation in a fixed cell for the elastic constants (13 atoms, 128 k-points, 3 steps): 15 s on 4 vCPUs (AMD EPYC).", "Together these used 16 vCPU-minutes."]}}